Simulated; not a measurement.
{"formula": "La2Ir2Ga", "space_group": "C2/c", "property": "plasma frequency and Fermi velocity", "method": {"name": "r²SCAN", "program": "The DFT code and BoltzTraP2 26.3.1", "known_error": "In our tests on 28 metals, its plasma frequencies missed the measured ones by 13% in the median and were mostly too high, most of all in the magnets Fe and FeSn, at 1.7 and 2.6 times the measured."}, "notes": ["BoltzTraP2 interpolated the bands from 2076 irreducible k-points. The sums over the Fermi surface are at 300 K, without spin–orbit coupling. The plasma frequency is Drude's, unscreened. All electrons are taken to have one mean free path λ, which isn't calculated. Correlations that make electrons heavier are left out."], "values": {"plasma_frequency_eV": 2.23, "rms_fermi_velocity_1e5_m_per_s": 3.17, "resistivity_times_mean_free_path_1e-16_ohm_m2": 33.8, "lowest_plasma_frequency_eV": 2.16, "highest_plasma_frequency_eV": 2.31, "resistivity_times_mean_free_path_along_best_axis_1e-16_ohm_m2": 31.1, "resistivity_times_mean_free_path_along_worst_axis_1e-16_ohm_m2": 37.0}, "structure": {"cell": {"a": 10.14, "b": 5.698, "c": 7.921, "beta": 103.93}, "sites": [["La", "8f", 0.146, 0.152, 0.1472], ["Ir", "8f", 0.1331, 0.3624, 0.5064], ["Ga", "4e", 0, 0.6277, 0.25]], "relaxed_in": "r²SCAN", "starting_structure": "a calculated one from the Alexandria database"}, "ground_state": {"method": "r²SCAN", "program": "dft", "energy_above_hull_meV_per_atom": 0, "magnetic_order": "none"}, "notes_on_the_results": {"notes": ["The plasma frequency is 2.31 eV at 6° from c, 2.22 along b and 2.16 at 6° from the normal to the bc plane, with a root mean square of 2.23. On their own k-mesh, these sums have 0.42 states per eV and atom at the Fermi level.", "The resistivity times λ is 31.1 × 10⁻¹⁶ Ω m² at 2° from the normal to the ab plane, 34.0 along b and 37.0 at 2° from a, with a harmonic mean of 33.8."]}, "run_times": {"this_property": ["r²SCAN single point with band energies, 8 runs (10 atoms, 200 k-points): from 14 s (bands at 93 k-points) to 39 s (bands at 1,038 k-points) on 16 vCPUs (AMD EPYC), summing to 3.6 min.", "BoltzTraP2, band interpolation and Boltzmann transport, 4 runs (10 atoms, 6 bands): from 3 s (93 irreducible k-points) to 22 s (2,076 irreducible k-points) on 4 vCPUs (AMD EPYC), summing to 32 s.", "Together these used 61 vCPU-minutes."]}}